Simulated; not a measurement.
{"formula": "GaAlF6", "space_group": "R-3", "property": "point defect", "of": {"defect": "Si on Ga's site"}, "method": {"name": "r²SCAN supercell at one k-point, searched from several starting structures in PBEsol, relaxed in VASP, given its energies by single points in our DFT code, corrected for its size, and set against HSE06's band edges", "program": "VASP 6.6.1 for the supercells' structures, with our DFT code for their energies, our DFT code for the band edges and the permittivity, and pydefect 0.10.1 for the correction", "known_error": "Twenty donors' levels were 0.15 eV from measured ones on average, but the seven deeper than 0.1 eV were 0.4 off and the worst 1.4; formation energies were 0.5 eV off for Schottky and Frenkel pairs, nearly all in halides, and a like calculation of neutral oxygen vacancies was 0.8 eV off. All those tests but the oxygen vacancies' had VASP's energies for the supercells, and not our DFT code's. The cells weren't relaxed again in our DFT code, which would usually change the energies only slightly. A capture's relaxation and emission peak are more sensitive to that."}, "notes": ["Charges from +1 to −1 were calculated, in a supercell of 64 atoms whose images lie 9.8 Å apart. There, at one mean-value k-point, away from Γ, VASP relaxed ten defect structures with PBEsol, and then, with r²SCAN, the best at each charge that the defect held. A relaxation stops, often at its first step in the second functional, once it is predicted to gain under 4 meV more in the first or 8 meV in the second, and that gain is counted. One that runs out of steps may have up to 50 meV left. The size correction (after Kumagai and Oba) uses a static permittivity of 5.2 to 5.7 by axis.", "The remaining notes are on the crystal's structure and ground state.", "The gap of a halide in r²SCAN is typically 25 to 35% too narrow, by our tests."], "caution": "Some of these results are doubtful; see the notes after them.", "structure": {"cell": {"a": 4.903, "c": 12.792}, "sites": [["Ga", "3a", 0, 0, 0], ["Al", "3b", 0, 0, 0.5], ["F", "18f", 0.0082, 0.3986, 0.2481]], "relaxed_in": "r²SCAN", "starting_structure": "a calculated one from the Alexandria database"}, "values": {"host_band_gap_eV": 8.92, "stable_charges": [1, 0], "further_charges_may_be_stable": true, "transition_levels": [{"charges": "+1/0", "above_valence_band_eV": 7.29, "below_conduction_band_eV": 1.63, "kind": "electron localised at the defect"}], "formation_energy_with_fermi_level_at_valence_band_top_eV": {"+1": -5.25, "0": 2.04}, "formation_energy_with_fermi_level_in_mid_gap_eV": -0.79, "growth_for_these_energies": {"favours_the_defect": "most", "chemical_potentials_from_elements_at_0_K_eV": {"Si": -1.42, "Ga": 0.0}, "in_equilibrium_with": ["elemental Ga", "solid GaF₃ from the Materials Project", "solid SiF₄ from the Materials Project"]}, "unpaired_electrons": {"+1": 0, "0": 1}, "capture_of_a_carrier": {"charge_before": 0, "captures": "hole", "zero_phonon_line_eV": 7.29, "relaxation_energy_eV": 2.3, "mean_phonon_energy_meV": 64, "huang_rhys_factor": 36.0, "classical_barrier_to_nonradiative_capture_eV": 2.72, "emission_peak_if_radiative_eV": 5.0, "emission_width_at_300_K_eV": 0.98}}, "ground_state": {"method": "r²SCAN", "program": "our DFT code", "energy_above_hull_meV_per_atom": 4, "magnetic_order": "none"}, "notes_on_the_results": {"notes": ["Aligned by the mean electrostatic potential, HSE06's valence-band top lies 1.15 eV below r²SCAN's, and its conduction-band bottom 0.36 eV above r²SCAN's, whose gap is 7.41 eV with the supercell's settings. Unless it is said below, a deep level stays put while those edges move, so its depth changes by that edge's shift.", "The formation energies and levels are from single points in our DFT code with r²SCAN, at the same k-point, on the structures that VASP relaxed: the perfect cell's and the defect's at charges of +1 and −1, and also as the trapped electron distorts it. The elements' energies are our DFT code's too, as the chemical potentials are. The structures, the spins, the orbitals that decide which states count and the relaxation that follows a capture are VASP's. So are r²SCAN's own gap and band edges above, and the energy by which the perfect crystal traps a carrier, which therefore compares only roughly with the energies here.", "At the level (+1/0) the electron is localised on a single Ga (one with 6 F neighbours). Its energy is taken from the orbital that it fills, in the distorted cell with that orbital empty, since r²SCAN would spread it out, and moves with the conduction-band bottom from r²SCAN to HSE06. It isn't known whether the defect can turn negative, since no starting structure put a second electron into the first one's distortion.", "At a charge of +1, it has 6 F at 1.71 Å, where Ga had 6 F at 1.89 Å. At a charge of 0 the defect has the localised electron. 58% of its orbital is on one Ga, with 37% in all on six F nearby. The Ga's 6 bonds to F, of 1.90 Å, lengthen by 0.18 Å.", "These energies put the crystal 4 meV per atom above its competing phases of other formulas, which is within the functional's error, so it is taken as level with them, which narrows the chemical potentials' range or fixes them.", "At a charge of 0 the defect can capture a hole from the valence-band top, which frees 7.29 eV. The atoms then move, by 2.8 amu^½ Å in mass-weighted distance, and give 2.30 eV to phonons, so the emission peaks at 5.00 eV. Of that relaxation, 0.48 eV is the correction for the cell's size, mostly for the ions' polarisation beyond it. The motion and its forces are only those within the cell. By the forces that set off that motion, the phonons' mean energy is 64 meV, and so the Huang–Rhys factor is 36. That makes the band 0.90 eV wide at half its height in the cold, and 0.98 eV at 300 K. The two states' parabolas cross 2.7 eV up, which is the classical barrier to capture without light. Any error in HSE06's gap passes into these energies. Stiff modes rule the phonons' mean energy, so the Huang–Rhys factor is a lower bound. The hole is taken from its band's edge, though by this method it first traps itself in this crystal, by 1.74 eV, which would lower the zero-phonon line by as much. In our tests in GaN, this method's emission peaks were 0.15 to 0.9 eV too low.", "By this method an electron also traps itself in the perfect crystal, by 0.82 eV, so no more than the rest of its depth binds it to the defect.", "With the Fermi level at the valence-band top, the formation energy is 12.17 eV at a charge of −1. By these runs that charge is never stable, and in a larger cell the defect may not keep it.", "F₂ is taken as no richer than at 1000 K and 1 bar, and all else is at 0 K. With the Fermi level less than 5.25 eV above the valence-band top its energy is below zero, so it would form until it had pushed the Fermi level back.", "Only the nearest neighbours are listed, so longer bonds may be left out. HSE06 often makes so wide a gap too narrow, by a few tenths of an eV or, in the widest, by over 2 eV, so levels may lie further from one edge or both than is given, and one just inside the true gap may be missed. The edges' error also passes into the formation energies of charged states, and of those with a shallow or localised carrier."]}, "run_times": {"this_property": ["Our DFT code, r²SCAN single point (8 atoms, 100 k-points): 5 s on 4 vCPUs (AMD EPYC).", "Our DFT code, HSE06 single point with band energies (8 atoms, 4×4×4 k-mesh, bands at 1 k-point): 15 s on 16 vCPUs (AMD EPYC).", "Our DFT code, r²SCAN single point with band energies (8 atoms, 6×6×6 k-mesh, bands at 4 k-points): 6 s on 4 vCPUs (AMD EPYC).", "Our DFT code, r²SCAN DFPT Γ-point phonons, permittivity and Born charges with their ground state (8 atoms, 100 k-points, further k-points of its own for the field's response): 11 s on 16 vCPUs (AMD EPYC).", "pydefect, finite-size charge corrections, 17 runs: 2 to 3 s each on 4 vCPUs, summing to 36 s.", "Our DFT code, r²SCAN single point, 4 runs (64 atoms, 1 k-point): from 11 s to 25 s (charged cell) on 4 vCPUs (Intel Xeon), summing to 82 s.", "Our DFT code, r²SCAN single point with band energies (8 atoms, 6×6×6 k-mesh, bands at 18 k-points): 16 s on 4 vCPUs (Intel Xeon).", "Its runs, timed or not, include those on the perfect crystal, and any on an element, but not those behind its hull of competing phases."]}}